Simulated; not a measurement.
{"formula": "GdBiO3", "space_group": "Cm", "property": "piezoelectric response", "method": {"name": "r²SCAN, from the Berry phases and stresses of strained cells, the Born charges and the vibrations at Γ, at 0 K, with those charges from Berry phases, and with the electronic permittivity in HSE06, in its magnetic order", "program": "dft", "known_error": "In our tests of r²SCAN on three crystals like wurtzite, d₃₃ was 2 to 20% from the measured one, and a soft crystal's coefficients, or those whose electrons' and atoms' parts largely cancel, can be much further off; none of those tests was on a magnet."}, "notes": ["The coefficients are the independent ones of one domain, in Voigt's notation, with x along a and y in the plane of a and b. e is for a held strain, and d for a free crystal.", "The values leave out spin–orbit coupling.", "The remaining notes are on the crystal's structure and ground state.", "With spin–orbit coupling a gap in r²SCAN is usually too narrow, so it needn't be nearer the real one than the gap without.", "r²SCAN can choose the wrong magnetic order, or give one to a crystal that really has none."], "structure": {"cell": {"a": 8.934, "b": 8.694, "c": 4.452, "beta": 89.48}, "sites": [["Gd", "4b", 0, 0.2441, 0], ["Bi", "2a", 0.1872, 0, 0.5162], ["Bi", "2a", 0.7133, 0, 0.64], ["O", "2a", 0.1074, 0, 0.9812], ["O", "2a", 0.4974, 0, 0.856], ["O", "4b", 0.0345, 0.1859, 0.4924], ["O", "4b", 0.2593, 0.3202, 0.9395]], "relaxed_in": "r²SCAN", "starting_structure": "a calculated one from the Alexandria database"}, "values": {"largest_longitudinal_e_C_per_m2": 1.55, "largest_longitudinal_d_pC_per_N": 23.0, "largest_shear_d_pC_per_N": 37.1, "size_of_hydrostatic_d_pC_per_N": 7.4, "largest_longitudinal_g_mV_m_per_N": 125, "largest_thickness_coupling_k2_percent": 12.4, "largest_shear_thickness_coupling_k2_percent": 21.5, "largest_clamped_film_e31f_C_per_m2": 1.04, "largest_harvesting_figure_GPa": 6.5, "e_C_per_m2": {"e11": -0.98, "e12": 0.14, "e13": -0.05, "e15": 0.08, "e24": 0.51, "e26": -0.45, "e31": -0.51, "e32": -0.35, "e33": 1.54, "e35": -0.16}, "d_pC_per_N": {"d11": -13.4, "d12": 4.0, "d13": 2.0, "d15": 5.8, "d24": 17.6, "d26": -20.8, "d31": -11.6, "d32": -9.8, "d33": 21.8, "d35": -15.1}, "elastic_constants_GPa": {"C11": 90.8, "C12": 29.6, "C13": 42.4, "C22": 112, "C23": 49.2, "C33": 123, "C44": 30.3, "C55": 24.2, "C66": 22.3, "C15": 6.4, "C25": -0.4, "C35": 12.6, "C46": 0.9}}, "ground_state": {"method": "r²SCAN", "program": "dft", "energy_above_hull_meV_per_atom": 72, "magnetic_order": "antiferromagnetic"}, "notes_on_the_results": {"notes": ["Perturbation theory here doesn't take r²SCAN with spin, so the electronic permittivity, on which k² and g rest in part, is HSE06's. The field's k-mesh was a little too coarse. So HSE06's response is corrected by half of the change that PBEsol shows from that mesh to a converged one, since HSE06's electronic permittivity changed by about that share in our tests. Uncorrected, the mean electronic permittivity is 4.05. In our tests HSE06's electronic permittivity was 5% below the measured one in MnO, and 7 to 25% below PBEsol+U's in four oxides.", "The longitudinal e is largest in size along (x, y, z) = (−0.07, 0.00, 1.00), at +1.55 C/m². Of that, −0.16 comes from the electrons with the atoms held, and +1.71 from the atoms' shifts.", "A plate's most nearly longitudinal thickness vibration has a coupling k² of up to 12.4%, with the plate's normal along (x, y, z) = (−0.29, 0.00, 0.96). Along it, the static permittivity with the cell held is 16.0, and the stiffness against stretching is 105 GPa. A shear thickness vibration's k² is up to 21.5%, with the normal along (x, y, z) = (0.69, 0.00, 0.73). Its motion is along (x, y, z) = (0.81, 0.00, −0.58), with an e of 1.05 C/m² in size and a stiffness at zero field of 30.6 GPa. The static permittivity along that normal is 14.8.", "In a film that its substrate holds in the plane, the transverse coefficient e₃₁,f, which is the charge on its faces for a stretch in the plane, is up to 1.04 C/m² in size, with the film's normal along (x, y, z) = (−0.09, 0.00, 1.00). With that normal, e₃₁,f is −1.04 C/m² for a stretch along (x, y, z) = (0.00, 1.00, 0.00), against −1.00 for one across that. Of the −1.04, +0.14 comes from the electrons with the atoms held, and −1.18 from the atoms' shifts. The harvesting figure e₃₁,f²/ε is up to 6.5 GPa, with the normal along (x, y, z) = (−0.21, 0.00, 0.98), where the film's relative permittivity is 18.6.", "In size, the largest longitudinal d is 23.0 pC/N, along (x, y, z) = (−0.17, 0.00, 0.98). The largest voltage coefficient g of a plate with electrodes on its faces, which is d over the free crystal's permittivity, both along its normal, is 125 mV m/N, along (x, y, z) = (−0.30, 0.00, 0.96). The largest shear coefficient of any cut is 37.1 pC/N in size, with the field along (x, y, z) = (0.56, 0.00, 0.83), and the shear in a plane that contains the field. The hydrostatic coefficient, which is the polarisation that an equal pressure on all sides gives, is 7.4 pC/N in size.", "For comparison, the crystal was relaxed again and calculated wholly in PBEsol. Its volume there is 2.3% smaller. That gives a largest longitudinal e of 1.43 C/m² and d of 38.9 pC/N, though a small error in the forces would change that d by more than a quarter. That relaxation, and any run in PBEsol with phonons or Berry phases, count in this record's times, but not in its values.", "The remaining notes are on the crystal's structure and ground state.", "Without spin–orbit coupling, a wide gap in r²SCAN of an oxide of Bi is typically within about 10% of the measured edge of absorption."]}, "run_times": {"this_property": ["r²SCAN finite-difference Γ-point phonons with their ground state (20 atoms, 30 k-points, spin-polarised): 25 min on 16 vCPUs (AMD EPYC).", "r²SCAN single point with Berry-phase polarisation, 44 runs (20 atoms, 48 k-points, spin-polarised): 68 s to 2.7 min each on 16 vCPUs (AMD EPYC), summing to 89 min.", "HSE06 single point (20 atoms, 8 k-points, spin-polarised): 38 s on 16 vCPUs (AMD EPYC).", "HSE06 DFPT permittivity and Born charges with their ground state (20 atoms, 8 k-points, spin-polarised): 25 min on 16 vCPUs (AMD EPYC).", "PBEsol single point (20 atoms, 30 k-points, spin-polarised): 23 s on 4 vCPUs (AMD EPYC).", "PBEsol single point, 2 runs (20 atoms, 108 k-points, spin-polarised): 19 to 20 s each on 16 vCPUs (AMD EPYC).", "PBEsol single point with band energies, 7 runs (20 atoms, 108 k-points, spin-polarised): from 22 s (bands at 15 k-points) to 48 s (bands at 77 k-points) on 16 vCPUs (AMD EPYC), summing to 4.1 min.", "PBEsol DFPT permittivity and Born charges with their ground state, 2 runs (20 atoms, spin-polarised): 71 s (8 k-points) and 3.5 min (30 k-points, 48-point k-mesh for the field's response in a reduced basis) on 16 vCPUs (AMD EPYC).", "PBEsol relaxation (20 atoms, 30 k-points, spin-polarised, 6 steps): 16 s on 16 vCPUs (AMD EPYC).", "PBEsol DFPT Γ-point phonons, permittivity and Born charges with their ground state (20 atoms, 48 k-points, 288-point k-mesh for the field's response in a reduced basis, spin-polarised): 41 min on 16 vCPUs (AMD EPYC).", "PBEsol single point with Berry-phase polarisation, 5 runs (20 atoms, 48 k-points, spin-polarised): 2.4 to 2.9 min each on 4 vCPUs (AMD EPYC), summing to 13 min.", "PBEsol single point with Berry-phase polarisation, 4 runs (20 atoms, 48 k-points, spin-polarised): 77 s to 1.8 min each on 16 vCPUs (AMD EPYC), summing to 6.0 min.", "Together these used 53 vCPU-hours."]}}